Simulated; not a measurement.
{"formula": "Li3HoSb2", "space_group": "P-3m1", "property": "point defect", "of": {"defect": "Ho on Li's site", "site": ["Li", "1a", 0, 0, 0]}, "method": {"name": "r²SCAN supercell at one k-point, searched from several starting structures in PBEsol, corrected for its size, and set against HSE06's band edges, with the 4f electrons of Ho held in the core, as many as Ho³⁺ has", "program": "VASP 6.6.1, with our DFT code for the band edges and the permittivity, and pydefect 0.10.1 for the correction", "known_error": "This sort of defect wasn't checked systematically, but donors' levels deeper than 0.1 eV were 0.4 eV from measured ones on average, and anion vacancies' 0.6 eV; any level at which the 4f shell of Ho gains or loses an electron is missing, and so is any charge that needs one; formation energies were 0.5 eV off for Schottky and Frenkel pairs, nearly all in halides, and a like calculation of neutral oxygen vacancies was 0.8 eV off; those tests had no host whose gap r²SCAN closes."}, "notes": ["Charges from +2 to 0 were calculated, in a supercell of 54 atoms whose images lie 10.6 Å apart. There, at one mean-value k-point, away from Γ, VASP relaxed eleven defect structures with PBEsol, and then, with r²SCAN, the best at each charge that the defect held. A relaxation stops, often at its first step in the second functional, once it is predicted to gain under 4 meV more in the first or 8 meV in the second, and that gain is counted. One that runs out of steps may have up to 50 meV left. The size correction (after Kumagai and Oba) uses a static permittivity of 24 to 27 by axis, from our DFT code's perturbation theory with r²SCAN. That functional gives this crystal next to no gap, so the permittivity is a rough one, from a coarse k-mesh that avoids the points of high symmetry. Of two sites it is on the one that is lowest at a charge of +2, by 0.72 eV in PBEsol. Its other charges were started only there, and on another site its levels may differ.", "The remaining notes are on the crystal's structure and ground state.", "Ho is calculated as trivalent, with its 4f electrons held in the core, so their moment and levels are left out. Its PAW file is pslibrary's, regenerated with an added f projector that was set by agreement with VASP.", "The ground state's values with spin–orbit coupling are our DFT code's without it, plus the changes that VASP finds in r²SCAN, since our DFT code can't add it with our PAW files that hold 4f electrons in the core."], "caution": "Some of these results are doubtful; see the notes after them.", "structure": {"cell": {"a": 4.519, "c": 7.15}, "sites": [["Li", "1a", 0, 0, 0], ["Li", "2d", "1/3", "2/3", 0.1478], ["Ho", "1b", 0, 0, 0.5], ["Sb", "2d", "1/3", "2/3", 0.7469]], "relaxed_in": "r²SCAN", "starting_structure": "a calculated one from the Materials Project"}, "values": {"host_band_gap_eV": 0.14, "stable_charges": [2, 1, 0], "further_charges_may_be_stable": true, "transition_levels": [{"charges": "+2/+1", "above_valence_band_eV": 0.11, "below_conduction_band_eV": 0.03, "kind": "shallow donor"}, {"charges": "+1/0", "above_valence_band_eV": 0.13, "below_conduction_band_eV": 0.01, "kind": "shallow donor"}], "formation_energy_with_fermi_level_at_valence_band_top_eV": {"+2": 0.53, "+1": 0.64, "0": 0.77}, "formation_energy_with_fermi_level_in_mid_gap_eV": 0.67, "growth_for_these_energies": {"favours_the_defect": "most", "chemical_potentials_from_elements_at_0_K_eV": {"Ho": -0.27, "Li": -0.19}, "in_equilibrium_with": ["solid LiHoSb (structure by analogy)"]}, "opposite_growth": {"chemical_potentials_from_elements_at_0_K_eV": {"Ho": -2.75, "Li": -0.97}, "in_equilibrium_with": ["solid Li₂Sb from the Materials Project"], "adds_to_formation_energy_eV": 1.71}}, "ground_state": {"method": "r²SCAN", "program": "our DFT code", "energy_above_hull_meV_per_atom": 0, "magnetic_order_without_4f_moments": "none"}, "notes_on_the_results": {"notes": ["Aligned by the mean electrostatic potential, HSE06's valence-band top lies 0.13 eV below r²SCAN's, and its conduction-band bottom 0.01 eV below r²SCAN's, whose gap is 0.02 eV with the supercell's settings. Since its bands meet or nearly do, r²SCAN's edges needn't be the same states as HSE06's, so whatever rests on them is rough. Spin–orbit coupling is left out, and may narrow that gap by up to a few tenths of an eV. The 4f electrons of Ho are held in the core, so any band edge, level or trapping that they would bring is left out. Unless it is said below, a deep level stays put while those edges move, so its depth changes by that edge's shift.", "The level (+2/+1) is shallow: no deeper state of its electron was found by a search that began in PBEsol, and a hydrogen-like model with a calculated band mass of 0.32 free-electron masses binds it by roughly 0.028 eV. The level (+1/0) is shallow: no deeper state of its electron was found by a search that began in PBEsol, and a hydrogen-like model with a calculated band mass of 0.32 free-electron masses binds it by under 0.01 eV.", "At a charge of +2, it has 6 Li at 2.98 Å, 6 Sb at 3.15 Å and 2 Ho at 3.67 Å, where Li had 6 Li at 2.81 Å, 6 Sb at 3.18 Å and 2 Ho at 3.57 Å.", "No run was made at a negative charge, since the search stops where PBEsol shows no level of the defect's own for more electrons, so such a state isn't ruled out.", "These further numbers aren't settled. A state at a charge of +1 isn't counted, since some of the charge is in a band. If it is counted, then by r²SCAN's own states, at +2 and +1, (+2/+1) lies 0.00 eV inside the valence band, and the charge is +1 throughout the gap. A carrier in a wide orbital is counted from its band edge there, and moves with it from r²SCAN to HSE06. The energy of so spread an electron depends on the cell. At its one k-point, the perfect crystal's lowest empty level lies 0.27 eV above the conduction-band bottom. The formation energy in mid-gap is then 0.60 eV, under the conditions of growth that favour the defect most.", "The level (+2/+1) lies so near the valence-band top that the charge +2 may not be stable. With so narrow a gap in r²SCAN the bands are far from parabolic, so the band mass is rough, and so is a shallow level's depth. Only the nearest neighbours are listed, so longer bonds may be left out.", "The remaining notes are on the crystal's structure and ground state.", "The ground state's bands, in r²SCAN, touch or overlap only slightly, and that functional can close a real gap."]}, "run_times": {"this_property": ["Our DFT code, r²SCAN single point, 2 runs (6 atoms): 8 s (100 k-points) and 14 s (384 k-points) on 4 vCPUs (Intel Xeon).", "Our DFT code, HSE06 single point with band energies (6 atoms, 144 k-points, bands at 3 k-points): 39 s on 16 vCPUs (Intel Xeon).", "Our DFT code, r²SCAN single point with band energies (6 atoms, 196 k-points, bands at 4 k-points): 10 s on 4 vCPUs (Intel Xeon).", "Our DFT code, r²SCAN DFPT permittivity and Born charges with their ground state (6 atoms, 75 k-points): 3.1 min on 4 vCPUs (Intel Xeon).", "Our DFT code, r²SCAN DFPT Γ-point phonons with their ground state (6 atoms, 75 k-points): 7.6 min on 4 vCPUs (Intel Xeon).", "pydefect, finite-size charge corrections, 8 runs: 2 to 3 s each on 4 vCPUs (Intel Xeon), summing to 17 s.", "Its runs, timed or not, include those on the perfect crystal, and any on an element, but not those behind its hull of competing phases."]}}